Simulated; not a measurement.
{"formula": "NaY2AgS4", "space_group": "Imma", "property": "spin–orbit splittings at the band edges", "method": {"name": "r²SCAN with spin–orbit coupling", "program": "dft", "known_error": "In our tests on 11 semiconductors with no atom heavier than tellurium, r²SCAN's split-off energies were typically 5% under the measured ones (in Carrier and Wei, arXiv:cond-mat/0403409), while its gaps are usually too narrow, and its spin splittings have had only one test against measurement (Sakano et al., arXiv:1205.3005)."}, "notes": ["The bands, and so the gap, were made self-consistent with spin–orbit coupling, with no atom moved.", "The crystal has an inversion, which with time reversal keeps every level twofold, so no band's spins are split.", "Coordinates of k are in the reciprocal axes of the conventional cell.", "The remaining notes are on the crystal's structure and ground state.", "r²SCAN puts Cu's and Ag's filled d levels too high, so such a compound's gap is typically 0.6 to 1.1 eV too narrow, and can close."], "values": {"r²SCAN_gap_without_the_coupling_eV": 2.08, "r²SCAN_gap_with_the_coupling_eV": 2.07, "valence_top_at": "zone-boundary point k = (0.5, 0, 0.5)", "conduction_bottom_at": "Γ", "valence_spin_splitting_meV": 0, "valence_spin_splitting_coefficient_α_eV_Å": 0, "conduction_spin_splitting_meV": 0, "conduction_spin_splitting_coefficient_α_eV_Å": 0}, "structure": {"cell": {"a": 7.854, "b": 7.988, "c": 11.247}, "sites": [["Na", "4c", 0.25, 0.25, 0.25], ["Ag", "4a", 0, 0, 0], ["Y", "4b", 0, 0, 0.5], ["Y", "4d", 0.25, 0.25, 0.75], ["S", "8h", 0, 0.0117, 0.7435], ["S", "8i", 0.2419, 0.25, 0.5054]], "relaxed_in": "r²SCAN", "starting_structure": "a calculated one from the Alexandria database"}, "ground_state": {"method": "r²SCAN", "program": "dft", "energy_above_hull_meV_per_atom": 22, "magnetic_order": "none"}, "notes_on_the_results": {"notes": ["Without the coupling, neither edge is a threefold level that lies clear of the other bands, so no split-off energy is given."]}, "run_times": {"this_property": ["r²SCAN+SOC single point with band energies (16 atoms, 3×3×3 k-mesh, with a search for the band edges over many further k-points): 13 s on 16 vCPUs (Intel Xeon)."]}}